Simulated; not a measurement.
{"step": "CNH2* → NH2* + C*", "face": "NiSi₂(111)", "about": "Part of a network of reactions for the thermal atomic layer deposition of NiSi2 on itself. The slab was cut from the crystal at rev-vdW-DF2's lattice (a = 5.437 Å), and is 10.9 Å thick, with its lowest 50% of atoms held and Si outermost. In rev-vdW-DF2 it had the lowest surface energy of 18 endings of 9 low-index faces that aren't polar, each in its smallest cell, at chemical potentials midway between those of the film's equilibria with its two neighbouring solids. In rev-vdW-DF2's tests of this slab with Cl, CO and an adatom, a finer k-mesh than the energies' moved an energy of adsorption by up to 0.02 eV (2.5%), a wider cell (where the site was the same) by 0.009 eV (1.1%), and more held layers by 0.01 eV (1.2%), where the percentages are of those energies' mean size.", "method": "Plane-wave PAW DFT in our DFT code. rev-vdW-DF2 made the structures and vibrations, from starts that learned potentials proposed, and r²SCAN+rVV10, optB88-vdW and RPBE are single points on those structures. optB88-vdW is close kin to rev-vdW-DF2, so their agreement shows little, and RPBE has no dispersion, so it binds large fragments too weakly. A star marks what is adsorbed. Each fragment is alone in its cell on a clean face, where a film that grows is crowded and rough. Energies are electronic, with no zero-point energy unless they say so. The slab is Ni36Si72, with its lowest 54 atoms held, in a cell of 1.15 nm² by 25 Å, with a dipole correction. Its k-mesh is 2×2 shifted for structures and 3×3 shifted for energies, which are extrapolated from a Gaussian smearing of 0.2 eV. Each energy had a search for lower electronic states. rev-vdW-DF2's also tested for a magnet, and the other methods have spin only where it found one. Wavenumbers are with the slab held still, so by the reduced mass the stretch of a bond to one of its atoms is too low, by up to about half where that atom is much the lighter. Reactants and products are each at their lowest found, and apart, from runs that aren't among those timed here. Atoms count as bonded within 1.22 times the sum of their covalent radii plus 0.1 Å, and hollows of different stacking aren't told apart.", "search": "The learned potential PET-MAD began 18 scans and 40 guesses with the bonds half made, and refined the lowest, which it also tried at 24 other places. Another learned potential climbed from 32 copies of the lowest tops. DFT tried 1 of the lowest paths, and a lower one may exist. Moves between sites and conformers are taken to be faster than the step. One calculator jumped between all these structures, which is the likely cause of any warning on its trajectory's energy.", "known_errors": ["Against 15 barriers of small molecules on Ru, Rh, Ir and NiAl, derived from measurements (three are those of functionals that match molecular beams, one of them RPBE), the mean absolute error was 0.41 eV (46% of the mean size) in rev-vdW-DF2, 0.50 (55%) in r²SCAN+rVV10, 0.35 (39%) in optB88-vdW and 0.16 (18%) in RPBE. On average rev-vdW-DF2 put the 7 from the gas 0.56 eV (77%) too low, the 5 splittings on the surface 0.29 eV (31%) too low and the 3 recombinations 0.28 eV (22%) too high. In rev-vdW-DF2, 29 differences between them of over 0.2 eV (0.87 on average) were 58% off, and 86% had the right sign. So rev-vdW-DF2 missed our pass mark (0.2 eV and 25%, with differences under 50% off and 85% right in sign). RPBE met it. Trends between faces are barely tested. No measured case had a halogen, a precursor or a large ligand, or was on Mo or a silicide.", "A random 162 steps were searched again on PET-MAD alone, about three times as hard and from another seed. In rev-vdW-DF2 its top was over 0.1 eV lower (about 14% of a typical barrier) in 24, and that much higher in 11. Only 10 of the lower ones were converged saddles that lead to the products, and those were at most 0.5 eV lower.", "As a test of the program alone, VASP made r²SCAN+rVV10 single points on the same structures for 1099 steps of smaller fragments without spin. Its barriers differed from our DFT code's by a mean 0.004 eV (0.6% of their mean size), and by at most 0.03."], "outcome": "The top is a saddle that was converged on DFT's forces, with a negative curvature along its mode. DFT relaxations from its two sides gave the structures before and after it. Those could stop at 0.05 eV/Å, so either may be a shelf and no true minimum.", "top_above_the_reactants_eV": {"rev-vdW-DF2": 0.95, "r²SCAN+rVV10": 0.95, "optB88-vdW": 0.92, "RPBE": 1.04, "range": "0.12 eV, 12% of their mean size (0.03 eV without RPBE)"}, "reaction_energy_eV": {"rev-vdW-DF2": -0.07, "r²SCAN+rVV10": -0.05, "optB88-vdW": -0.17, "RPBE": -0.12, "range": "0.12 eV, 117% of their mean size (0.12 eV without RPBE)", "signs": "agree"}, "rates": {"about": "By transition-state theory, at kT/h over the highest in free energy of the top and the two sides, with no tunnelling, diffusion or count of equivalent paths. Where two fragments meet, a constant is per site, and is to be multiplied by both coverages. The adsorbate's atoms vibrate harmonically on a rigid slab, with imaginary modes and those under 50 cm⁻¹ raised to that, which understates the entropy of what is loosely bound.", "°C": [200, 300, 400], "forward": {"rev-vdW-DF2_zero_point_change_to_the_top_eV": -0.08, "rev-vdW-DF2_prefactor_over_the_top_at_300_°C_per_s": "5.6e+12", "log10_rate_constant_per_s": {"rev-vdW-DF2": [3.4, 5.1, 6.3], "r²SCAN+rVV10": [3.5, 5.1, 6.3], "optB88-vdW": [3.7, 5.3, 6.5], "RPBE": [2.5, 4.3, 5.6], "range": [1.2, 1.0, 0.9], "range_without_RPBE": [0.3, 0.2, 0.2]}}, "backward": {"rev-vdW-DF2_zero_point_change_to_the_top_eV": 0.0, "rev-vdW-DF2_prefactor_over_the_top_at_300_°C_per_s": "1.9e+12", "log10_rate_constant_per_s": {"rev-vdW-DF2": [1.4, 3.3, 4.6], "r²SCAN+rVV10": [1.7, 3.6, 4.9], "optB88-vdW": [0.6, 2.7, 4.1], "RPBE": [0.0, 2.1, 3.6], "range": [1.7, 1.5, 1.3], "range_without_RPBE": [1.1, 0.9, 0.8]}}}, "in_rev-vdW-DF2": {"apart": {"CNH2*": "C to 1 Ni and 2 Si", "C*": "C to 1 Ni and 3 Si", "NH2*": "N to 1 Si"}, "along_the_path": {"before": {"eV_against_the_top_on_the_structures_mesh": -0.9, "parting_C1–N2_Å": 1.5, "bonded": "C to 1 Ni and 2 Si; N to 1 Si"}, "top": {"eV_against_the_top_on_the_structures_mesh": 0.0, "parting_C1–N2_Å": 2.29, "bonded": "C to 1 Ni and 2 Si; N to 1 Si"}, "after": {"eV_against_the_top_on_the_structures_mesh": -0.44, "parting_C1–N2_Å": 3.66, "bonded": "C to 1 Ni and 3 Si; N to 1 Si"}}, "at_the_top": {"bonds_to_the_slab_Å": {"C1–Si(s)": [1.91, 1.91], "C1–Ni(s)": [1.96], "N2–Si(s)": [1.8]}, "own_bonds_Å": {"N2–H3": 1.02, "N2–H4": 1.02}, "bader_charge_e": -1.99, "bader_charges_e": {"C1": -1.44, "N2": -1.33, "H3": 0.39, "H4": 0.39}, "work_function_eV": {"clean": 4.74, "with_it": 4.35}, "d_band_centre_of_the_bonded_atoms_when_clean_eV": -2.67, "largest_move_of_a_slab_atom_Å": 0.31, "wavenumbers_cm-1": "306i 143 240 288 443 537 587 632 758 1495 3378 3481", "structure_Å": "C1 0.00 0.00 0.83; N2 1.85 -1.07 1.65; H3 1.54 -1.86 2.21; H4 2.38 -0.41 2.22; Ni(s) 0.53 -0.31 -1.03; Si(s) -1.32 -1.23 0.20; Si(s) 0.40 1.75 0.20; Si(s) 2.40 -1.38 -0.04"}}, "run_times": ["a search for a fragment's poses with the learned potential PET-MAD (112 atoms): 249 s on 16 vCPUs (Intel Xeon).", "a search for a step's saddles with the learned potential PET-MAD (112 atoms): 1,128 s on 16 vCPUs (AMD EPYC).", "rev-vdW-DF2 search for a saddle and its ends in our DFT code, with the learned potential PET-MAD choosing the steps (112 atoms): 376 s on 16 vCPUs (AMD EPYC).", "rev-vdW-DF2 relaxation of a slab in our DFT code (108 atoms): 33 s on 16 vCPUs (AMD EPYC).", "rev-vdW-DF2 single point on a slab in our DFT code, with a search for lower electronic states, 3 runs (108 to 112 atoms): 17 to 400 s each on 16 vCPUs (AMD EPYC, Intel Xeon).", "r²SCAN+rVV10 single point on a slab in our DFT code, with a search for lower electronic states, 2 runs (108 to 112 atoms): 141 to 284 s each on 16 vCPUs (AMD EPYC, Intel Xeon).", "optB88-vdW single point on a slab in our DFT code, with a search for lower electronic states, 2 runs (108 to 112 atoms): 29 to 71 s each on 16 vCPUs (AMD EPYC).", "RPBE single point on a slab in our DFT code, with a search for lower electronic states, 2 runs (108 to 112 atoms): 36 to 87 s each on 16 vCPUs (AMD EPYC, Intel Xeon).", "searches for saddles and their ends with a learned potential, and not DFT (112 atoms): 20 s on one shared H100.", "rev-vdW-DF2 force constants of an adsorbate by finite differences in our DFT code (112 atoms): 309 s on 16 vCPUs (AMD EPYC)."]}